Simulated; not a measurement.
{"formula": "TaRuAs", "space_group": "P-6m2", "property": "Mössbauer parameters", "of": {"nucleus": "99Ru"}, "method": {"name": "r²SCAN", "program": "dft", "known_error": "In our tests its isomer shifts missed 11 measured ones by 0.06 mm/s on average, of a range of 1.9."}, "notes": ["The parameters are for atoms at rest. Velocities are for the γ ray of 89.4 keV. The coupling is eQVzz, for the excited level's tabulated quadrupole moment Q of +231 mb (Stone, IAEA, INDC(NDS)-0833, 2021).", "The isomer shift is against Ru metal, from the density at the nucleus by a straight line that is fitted to the measured shifts of 11 sites. Four of those are complex ions, which we calculated in salts of our own choice. We haven't compared this nucleus's calculated couplings with measured ones.", "Spin–orbit coupling is left out, which can move the gradients at and beside Ta. In our tests it moved some heavy elements' by next to nothing, and Bi's in Bi₂Se₃ by over half."], "values": {"sites": {"Ru": {"isomer_shift_mm_per_s": -0.3, "quadrupole_coupling_mm_per_s": 0.08, "Vzz_1e21_V_per_m2": 1.0, "asymmetry": 0, "Vzz_axis": "along c"}}}, "structure": {"cell": {"a": 4.248, "c": 2.921}, "sites": [["Ta", "1a", 0, 0, 0], ["Ru", "1d", "1/3", "2/3", 0.5], ["As", "1f", "2/3", "1/3", 0.5]], "relaxed_in": "r²SCAN", "starting_structure": "a calculated one from the Alexandria database"}, "ground_state": {"method": "r²SCAN", "program": "dft", "energy_above_hull_meV_per_atom": 137, "magnetic_order": "none"}, "notes_on_the_results": {"notes": ["By Löwdin's projections, Ru's d orbitals hold 7.44 electrons, and dxy + dx²−y² − (dxz + dyz)/2 − dz² is −0.01, with z along the axis of Vzz. These counts move charge from anions to cations, so they compare only between sites with like neighbours, and to about 0.03 electron. A positive imbalance makes Vzz more positive, but uneven p orbitals, which aren't counted, often outweigh it.", "The remaining notes are on the crystal's structure and ground state.", "The crystal lies 137 meV per atom above another structure of this formula, one built by analogy with a form of TaRuSb, in space group F-43m."]}, "run_times": {"this_property": ["r²SCAN single point with electric field gradients (3 atoms, 25,688 k-points): 8 s on 16 vCPUs (AMD EPYC).", "r²SCAN single point with electric field gradients (3 atoms, 10,108 k-points): 69 s on 4 vCPUs (Intel Xeon).", "r²SCAN single point (3 atoms, 5,888 k-points): 31 s on 4 vCPUs (Intel Xeon).", "Together these used 8.8 vCPU-minutes."]}}